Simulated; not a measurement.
{"material": "Al(001) on YF₃(010) (β-YF₃ structure)", "family": "metal films on oxides and halides", "design": {"metal": "Al(001)", "substrate": "YF3(010)"}, "interface": "Al(001) on YF₃(010) (β-YF₃ structure)", "metal_structure": "fcc", "model": "A clean film on a clean face, at 0 K. It is strained to a common cell with at least six of its atoms to a layer, and never to a smaller one or a multiple of that, even where the two lattices match, so it usually meets the face at many different sites. The work of adhesion is the work to part them, or twice the metal's surface energy if that is less. The contact angle follows from it by the Young–Dupré equation.", "method": "r²SCAN+rVV10 with PAW at 450 eV, in the DFT code. The learned potential PET-MAD searched for the face's reconstruction and the film's placing, and DFT relaxed the lowest that it found, with the ceramic's lower half held and the film's outer layers rigid. There is no dipole correction. Each material's crystal and surface energy, and an insulator's band edges, were calculated once beforehand, and aren't among this design's timed runs.", "check_against_measurements": {"summary": "The work of adhesion was compared with published wetting, mostly read at second hand (Harding 1970, Ogino 1973, Li 1992, Gladkikh 2015, and others). Nearly all is of liquid drops, whose works were divided by 0.78, the median ratio of the liquids' measured tensions to the calculated surface energies. On 46 pairs, changes were 0.73 J/m² off, against 0.84 for predicting none, but changes of substrate alone were no better than predicting none, and Fe, Co and Ni on silica came out about 1 J/m² too low. So the least change is supported only for a change of metal. A single contact angle, fitted to all pairs, does better, at 0.60. Pairs that reacted in the laboratory were left out, though some are allowed here, such as Ti on MgO. The angle was not scored, and the height and the barrier are unchecked. Three pairs that were found later, on Y₂O₃ and BaTiO₃, were missed by 0.4 to 0.6 J/m², and leave those figures nearly as they are. Only 16 of the listed crystals were compared, so the rest are unchecked, as are films of Sb, Bi and compounds.", "properties": {"work of adhesion": {"bar": "missed, with an error in a change of 0.73 J/m² where at most 0.45 was allowed, and 73% of signs right where 80% were needed", "least_change_taken_as_resolved": "0.8 J/m²"}}, "failed": {"a work of adhesion's change between two substrates": "an error in a change of 0.68 J/m², against a bar of 0.45 and 0.60 for predicting no change"}}, "work_of_adhesion_J_per_m2": 0.24, "work_to_part_J_per_m2": 0.24, "work_to_part_before_sides_relax_J_per_m2": 0.43, "work_to_part_by_PET_MAD_J_per_m2": 0.16, "given_back_as_sides_relax_J_per_m2": {"film": 0.04, "ceramic": 0.15}, "contact_angle_degrees": 143, "metal_surface_energy_J_per_m2": 1.2, "ceramic_surface_energy_mean_of_both_faces_J_per_m2": 0.81, "first_layer_above_highest_ceramic_atom_angstrom": 2.18, "first_layer_to_nearest_ceramic_atom": {"Al–F": {"least_angstrom": 2.02, "mean_angstrom": 2.87, "film_atoms": 10, "film_atoms_near_the_least": 3, "near_means_within_angstrom": 0.35}, "Al–Y": {"least_angstrom": 3.73, "mean_angstrom": 3.91, "film_atoms": 10, "film_atoms_near_the_least": 8, "near_means_within_angstrom": 0.35}}, "in_the_top_angstrom_of_a_cell_of_the_bare_face": "2 F", "area_angstrom2": 83.0, "film_principal_strains": [0.0337, 0.009], "angle_as_laid_between_film_shortest_in_plane_bond_and_face_shortest_repeat_degrees": 26.0, "k_mesh": [4, 2, 1], "electron_barrier_with_HSE06_edges_eV": 3.26, "ceramic_HSE06_gap_on_its_mesh_eV": 10.32, "barrier_range_over_the_middle_atoms_eV": 0.19, "barrier_definition": "The bulk's HSE06 conduction edge, lined up on the electrostatic potential at the slab's middle atoms, less the slab's r²SCAN+rVV10 Fermi level. The range is the span of those atoms' line-ups. That span is between single sites of a thin, relaxed slab, and isn't the mean's error. In 173 test designs the innermost atoms alone moved the mean by at most about 0.25 eV.", "bulk_HSE06_and_r2SCAN_edges_seconds_on_16_CPUs": 31, "crystals": ["YF₃ is indexed in Pnma, with a = 6.364 Å, b = 6.838 Å, c = 4.347 Å, as DFT relaxed it. It started from the Crystallography Open Database's entry 4124705, which PET-MAD relaxed first."], "structure_relaxed_by_PET_MAD": {"cell_angstrom": [[0.0, 6.364, 0.0], [-13.041, 0.0, 0.0], [0.0, 0.0, 32.265]], "elements": ["F", "F", "F", "F", "F", "F", "Y", "Y", "Y", "Y", "Y", "Y", "F", "F", "F", "F", "F", "F", "F", "F", "F", "F", "F", "F", "F", "F", "F", "F", "F", "F", "Y", "Y", "Y", "Y", "Y", "Y", "F", "F", "F", "F", "F", "F", "F", "F", "F", "F", "F", "F", "F", "F", "F", "F", "F", "F", "Y", "Y", "Y", "Y", "Y", "Y", "F", "F", "F", "F", "F", "F", "F", "F", "F", "F", "F", "F", "F", "F", "F", "F", "F", "F", "Y", "Y", "Y", "Y", "Y", "Y", "F", "F", "F", "F", "F", "F", "F", "F", "F", "F", "F", "F", "Al", "Al", "Al", "Al", "Al", "Al", "Al", "Al", "Al", "Al", "Al", "Al", "Al", "Al", "Al", "Al", "Al", "Al", "Al", "Al", "Al", "Al", "Al", "Al", "Al", "Al", "Al", "Al", "Al", "Al", "Al", "Al", "Al", "Al", "Al", "Al", "Al", "Al", "Al", "Al"], "positions_angstrom": [[-4.954, 1.011, 5.5], [-0.607, 1.011, 5.5], [-9.301, 1.011, 5.5], [-5.917, 4.194, 5.5], [-1.57, 4.194, 5.5], [-10.264, 4.194, 5.5], [-4.697, 5.563, 6.757], [-0.35, 5.563, 6.757], [-9.043, 5.563, 6.757], [-6.174, 2.38, 6.757], [-1.827, 2.38, 6.757], [-10.521, 2.38, 6.757], [-8.242, 3.318, 6.714], [-3.895, 3.318, 6.714], [-12.589, 3.318, 6.714], [-6.976, 0.136, 6.714], [-2.629, 0.136, 6.714], [-11.323, 0.136, 6.714], [-5.964, 4.236, 8.074], [-1.617, 4.236, 8.074], [-10.311, 4.236, 8.074], [-4.906, 1.054, 8.074], [-0.559, 1.054, 8.074], [-9.253, 1.054, 8.074], [-7.05, 2.139, 8.891], [-2.703, 2.139, 8.891], [-11.397, 2.139, 8.891], [-8.167, 5.321, 8.892], [-3.82, 5.321, 8.892], [-12.514, 5.321, 8.892], [-8.412, 0.831, 10.19], [-4.065, 0.831, 10.19], [-12.759, 0.831, 10.19], [-6.803, 4.013, 10.19], [-2.457, 4.013, 10.19], [-11.15, 4.013, 10.19], [-4.725, 3.042, 10.198], [-0.378, 3.042, 10.198], [-9.072, 3.042, 10.198], [-6.144, 6.225, 10.198], [-1.797, 6.225, 10.198], [-10.491, 6.225, 10.198], [-8.18, 5.308, 11.468], [-3.833, 5.308, 11.468], [-12.527, 5.308, 11.468], [-7.034, 2.126, 11.468], [-2.687, 2.126, 11.468], [-11.381, 2.126, 11.468], [-4.84, 1.041, 12.414], [-0.512, 1.043, 12.384], [-9.18, 1.042, 12.398], [-6.008, 4.223, 12.406], [-1.683, 4.219, 12.395], [-10.361, 4.234, 12.391], [-4.603, 5.499, 13.635], [-0.256, 5.498, 13.591], [-8.944, 5.503, 13.628], [-6.257, 2.317, 13.623], [-1.918, 2.31, 13.617], [-10.604, 2.325, 13.597], [-8.307, 3.305, 13.663], [-3.974, 3.288, 13.696], [-12.68, 3.286, 13.651], [-6.877, 0.102, 13.686], [-2.554, 0.104, 13.678], [-11.231, 0.113, 13.649], [-5.985, 4.201, 14.994], [-1.656, 4.199, 14.964], [-10.306, 4.2, 14.966], [-4.862, 1.009, 15.016], [-0.549, 1.002, 14.957], [-9.228, 1.026, 14.965], [-7.072, 2.11, 15.792], [-2.706, 2.111, 15.882], [-11.404, 2.089, 15.748], [-8.126, 5.35, 15.91], [-3.802, 5.281, 15.896], [-12.498, 5.263, 15.734], [-8.471, 0.891, 17.082], [-4.059, 0.806, 17.129], [-12.716, 0.755, 17.037], [-6.788, 3.982, 17.097], [-2.392, 3.998, 17.065], [-11.202, 3.953, 17.058], [-4.718, 3.023, 17.212], [-0.425, 2.946, 17.145], [-9.076, 3.146, 17.188], [-6.003, 6.128, 17.25], [-1.828, 6.268, 17.208], [-10.453, 6.15, 17.186], [-8.045, 5.528, 18.579], [-3.699, 5.16, 18.556], [-12.623, 5.235, 18.215], [-7.059, 2.108, 18.279], [-2.703, 2.186, 18.537], [-11.361, 2.064, 18.244], [-15.581, 8.543, 20.524], [-14.262, 6.031, 20.866], [-13.047, 9.735, 20.855], [-18.243, 7.248, 20.827], [-16.898, 11.188, 20.507], [-22.159, 8.351, 20.834], [-20.888, 5.832, 20.504], [-19.356, 9.845, 20.847], [-24.75, 7.155, 20.879], [-23.488, 10.91, 20.837], [-14.989, 10.414, 22.742], [-13.662, 7.871, 22.833], [-12.35, 5.271, 22.822], [-17.499, 9.147, 22.752], [-16.261, 6.608, 22.728], [-21.439, 10.376, 22.715], [-20.171, 7.841, 22.744], [-18.843, 5.339, 22.789], [-24.074, 9.085, 22.818], [-22.757, 6.506, 22.795], [-15.594, 8.487, 24.77], [-14.29, 5.941, 24.77], [-12.986, 9.759, 24.77], [-18.202, 7.214, 24.77], [-16.898, 11.032, 24.77], [-22.114, 8.487, 24.77], [-20.81, 5.941, 24.77], [-19.506, 9.759, 24.77], [-24.722, 7.214, 24.77], [-23.418, 11.032, 24.77], [-14.942, 10.396, 26.765], [-13.638, 7.85, 26.765], [-12.334, 5.304, 26.765], [-17.55, 9.123, 26.765], [-16.246, 6.577, 26.765], [-21.462, 10.396, 26.765], [-20.158, 7.85, 26.765], [-18.854, 5.304, 26.765], [-24.07, 9.123, 26.765], [-22.766, 6.577, 26.765]]}, "structure_relaxed_by_DFT": {"cell_angstrom": [[0.0, 6.364, 0.0], [-13.041, 0.0, 0.0], [0.0, 0.0, 32.265]], "elements": ["F", "F", "F", "F", "F", "F", "Y", "Y", "Y", "Y", "Y", "Y", "F", "F", "F", "F", "F", "F", "F", "F", "F", "F", "F", "F", "F", "F", "F", "F", "F", "F", "Y", "Y", "Y", "Y", "Y", "Y", "F", "F", "F", "F", "F", "F", "F", "F", "F", "F", "F", "F", "F", "F", "F", "F", "F", "F", "Y", "Y", "Y", "Y", "Y", "Y", "F", "F", "F", "F", "F", "F", "F", "F", "F", "F", "F", "F", "F", "F", "F", "F", "F", "F", "Y", "Y", "Y", "Y", "Y", "Y", "F", "F", "F", "F", "F", "F", "F", "F", "F", "F", "F", "F", "Al", "Al", "Al", "Al", "Al", "Al", "Al", "Al", "Al", "Al", "Al", "Al", "Al", "Al", "Al", "Al", "Al", "Al", "Al", "Al", "Al", "Al", "Al", "Al", "Al", "Al", "Al", "Al", "Al", "Al", "Al", "Al", "Al", "Al", "Al", "Al", "Al", "Al", "Al", "Al"], "positions_angstrom": [[-4.954, 1.011, 5.5], [-0.607, 1.011, 5.5], [-9.301, 1.011, 5.5], [-5.917, 4.194, 5.5], [-1.57, 4.194, 5.5], [-10.264, 4.194, 5.5], [-4.697, 5.563, 6.757], [-0.35, 5.563, 6.757], [-9.043, 5.563, 6.757], [-6.174, 2.38, 6.757], [-1.827, 2.38, 6.757], [-10.521, 2.38, 6.757], [-8.242, 3.318, 6.714], [-3.895, 3.318, 6.714], [-12.589, 3.318, 6.714], [-6.976, 0.136, 6.714], [-2.629, 0.136, 6.714], [-11.323, 0.136, 6.714], [-5.964, 4.236, 8.074], [-1.617, 4.236, 8.074], [-10.311, 4.236, 8.074], [-4.906, 1.054, 8.074], [-0.559, 1.054, 8.074], [-9.253, 1.054, 8.074], [-7.05, 2.139, 8.891], [-2.703, 2.139, 8.891], [-11.397, 2.139, 8.891], [-8.167, 5.321, 8.892], [-3.82, 5.321, 8.892], [-12.514, 5.321, 8.892], [-8.412, 0.831, 10.19], [-4.065, 0.831, 10.19], [-12.759, 0.831, 10.19], [-6.803, 4.013, 10.19], [-2.457, 4.013, 10.19], [-11.15, 4.013, 10.19], [-4.725, 3.042, 10.198], [-0.378, 3.042, 10.198], [-9.072, 3.042, 10.198], [-6.144, 6.225, 10.198], [-1.797, 6.225, 10.198], [-10.491, 6.225, 10.198], [-8.18, 5.308, 11.468], [-3.833, 5.308, 11.468], [-12.527, 5.308, 11.468], [-7.034, 2.126, 11.468], [-2.687, 2.126, 11.468], [-11.381, 2.126, 11.468], [-4.85, 1.05, 12.36], [-0.518, 1.054, 12.335], [-9.189, 1.049, 12.344], [-5.998, 4.236, 12.354], [-1.673, 4.229, 12.344], [-10.353, 4.246, 12.34], [-4.617, 5.528, 13.643], [-0.27, 5.522, 13.59], [-8.954, 5.527, 13.635], [-6.234, 2.345, 13.625], [-1.9, 2.336, 13.625], [-10.582, 2.35, 13.593], [-8.299, 3.329, 13.599], [-3.964, 3.313, 13.641], [-12.671, 3.308, 13.593], [-6.884, 0.127, 13.63], [-2.556, 0.129, 13.622], [-11.235, 0.134, 13.589], [-5.984, 4.226, 14.935], [-1.645, 4.22, 14.912], [-10.297, 4.212, 14.916], [-4.858, 1.036, 14.953], [-0.541, 1.02, 14.904], [-9.228, 1.046, 14.909], [-7.086, 2.133, 15.712], [-2.699, 2.122, 15.813], [-11.41, 2.107, 15.674], [-8.122, 5.36, 15.842], [-3.784, 5.297, 15.818], [-12.474, 5.278, 15.662], [-8.461, 0.894, 17.062], [-4.047, 0.806, 17.12], [-12.706, 0.758, 17.013], [-6.781, 3.99, 17.086], [-2.394, 3.999, 17.048], [-11.188, 3.954, 17.042], [-4.709, 3.026, 17.093], [-0.411, 2.951, 17.053], [-9.049, 3.148, 17.107], [-5.99, 6.126, 17.115], [-1.814, 6.264, 17.103], [-10.446, 6.147, 17.075], [-8.025, 5.544, 18.5], [-3.712, 5.169, 18.462], [-12.627, 5.23, 18.116], [-6.991, 2.077, 18.164], [-2.687, 2.181, 18.446], [-11.304, 2.044, 18.135], [-15.639, 8.523, 20.496], [-14.274, 5.994, 20.758], [-13.081, 9.732, 20.775], [-18.247, 7.257, 20.717], [-16.904, 11.154, 20.503], [-22.131, 8.423, 20.742], [-20.872, 5.871, 20.482], [-19.413, 9.833, 20.751], [-24.769, 7.199, 20.828], [-23.509, 10.97, 20.747], [-15.004, 10.416, 22.654], [-13.699, 7.87, 22.722], [-12.373, 5.278, 22.72], [-17.531, 9.143, 22.653], [-16.268, 6.6, 22.634], [-21.462, 10.391, 22.639], [-20.17, 7.849, 22.655], [-18.853, 5.339, 22.666], [-24.079, 9.107, 22.711], [-22.764, 6.528, 22.683], [-15.612, 8.484, 24.642], [-14.308, 5.938, 24.642], [-13.004, 9.757, 24.642], [-18.22, 7.211, 24.642], [-16.916, 11.03, 24.642], [-22.132, 8.484, 24.642], [-20.828, 5.938, 24.642], [-19.524, 9.757, 24.642], [-24.74, 7.211, 24.642], [-23.436, 11.03, 24.642], [-14.96, 10.393, 26.637], [-13.656, 7.848, 26.637], [-12.352, 5.302, 26.637], [-17.568, 9.12, 26.637], [-16.264, 6.575, 26.637], [-21.48, 10.393, 26.637], [-20.176, 7.848, 26.637], [-18.872, 5.302, 26.637], [-24.088, 9.12, 26.637], [-22.784, 6.575, 26.637]]}, "notes_on_the_results": {"warnings": ["The ceramic's top, from which the height is taken, is at its highest F, and 0.21 Å above the bare face's. Of the atoms in its outer 1 Å, 3 of 6 F have risen by 0.15 to 0.21 Å and 3 of 6 F have sunk by 0.13 to 0.18 Å."]}, "run_times": ["search of a film's placings with PET-MAD (136 atoms): 106 s on 16 vCPUs (AMD EPYC).", "r²SCAN+rVV10 relaxation of a slab, 5 runs (40 to 136 atoms): 42 to 350 s each on 16 vCPUs (AMD EPYC, Intel Xeon).", "r²SCAN+rVV10 levels of a slab (136 atoms): 47 s on 16 vCPUs (AMD EPYC)."]}